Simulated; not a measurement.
{"formula": "CrPoBr", "space_group": "P3m1", "property": "electric field gradients and quadrupole couplings", "method": {"name": "r²SCAN+rVV10", "program": "dft", "known_error": "In our tests on 74 crystals, none a known magnet or with a U, 83 quadrupole couplings lay typically 10% from the measured ones, but small ones can be far off, and in four salts with nearly degenerate d orbitals Fe's Mössbauer splittings were mostly 1.6 to 3 times too large."}, "notes": ["The gradients are for atoms at rest. Vzz is the tensor's principal value of largest size. A coupling is the size of eQVzz/h, for the isotope's tabulated quadrupole moment Q (Stone, IAEA, INDC(NDS)-0833, 2021).", "Spin–orbit coupling is left out, which can move the gradients at and beside Po. In our tests it moved some heavy elements' by next to nothing, and Bi's in Bi₂Se₃ by over half.", "We haven't compared a gradient at Po with measurement, so the known error doesn't cover it.", "The gradients are those of the magnetic state, whose order, uneven filling of the orbitals or slight distortion can give a site a gradient or an asymmetry that the structure's symmetry forbids. Where it makes a site's atoms differ, the largest is given. An NQR line leaves out the hyperfine field of that order, which would split it.", "The remaining notes are on the crystal's structure and ground state.", "Nearly all the compounds of Po from which the hull is built are copies of like elements' compounds, so a missing competing phase is likelier than usual.", "Without spin–orbit coupling, the gap in r²SCAN+rVV10 of a compound of Pb, Bi or Po can be far wider than the real one, as it is in PbTe and Bi₂Te₃.", "With spin–orbit coupling a gap in r²SCAN+rVV10 is usually too narrow, so it needn't be nearer the real one than the gap without.", "r²SCAN+rVV10 can choose the wrong magnetic order, or give one to a crystal that really has none."], "structure": {"cell": {"a": 3.842, "c": 6.533}, "sites": [["Cr", "1a", 0, 0, 0], ["Po", "1b", "1/3", "2/3", 0.2541], ["Br", "1c", "2/3", "1/3", 0.7728]], "relaxed_in": "r²SCAN+rVV10", "starting_structure": "a guess, made by putting other elements into another crystal's structure, with its cell estimated from like compounds, by learned potentials and a fit to DFT's volumes"}, "values": {"sites": {"Cr": {"Vzz_1e21_V_per_m2": 0.33, "asymmetry": 0.0, "isotope": "53Cr", "quadrupole_coupling_size_MHz": 1.2, "highest_NQR_line_MHz": 0.6}, "Po": {"Vzz_1e21_V_per_m2": -27.7, "asymmetry": 0.0}, "Br": {"Vzz_1e21_V_per_m2": -2.09, "asymmetry": 0.0, "Vzz_axis": "along c", "isotope": "79Br", "quadrupole_coupling_size_MHz": 15.6, "highest_NQR_line_MHz": 7.8}}}, "ground_state": {"method": "r²SCAN+rVV10", "program": "dft", "energy_above_hull_meV_per_atom": 0, "magnetic_order": "ferromagnetic"}, "notes_on_the_results": {"notes": ["By Löwdin's projections, Br's p orbital along the axis of Vzz holds 1.82 electrons, and the two across it 1.81 each on average. These counts move charge from anions to cations, so they compare only between sites with like neighbours, and to about 0.03 electron. In our tests an imbalance of under 0.2 electron followed the gradient poorly."]}, "run_times": {"this_property": ["r²SCAN+rVV10 single point with electric field gradients (3 atoms, 576 k-points, spin-polarised): 14 s on 4 vCPUs (AMD EPYC).", "r²SCAN+rVV10 single point (3 atoms, 576 k-points, spin-polarised): 21 s on 4 vCPUs (AMD EPYC).", "Together these used 2.3 vCPU-minutes."]}}